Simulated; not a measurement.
{"formula": "C12H17NOZn", "space_group": "P-1", "property": "orbital make-up of the electronic states", "method": {"name": "r²SCAN+rVV10, with Löwdin's projections of the states", "program": "our DFT code", "known_error": "In our tests on 61 crystals, our DFT code and VASP agreed within 0.05 eV on a centre and 1 point on a share nine times in ten, but another choice of orbitals often changes a share by 10 to 60% of itself, and typically moves a centre by 0.1 eV, or by 0.3 for an early metal's d and 0.7 for a metal's p."}, "notes": ["Our DFT code projects the states on free atoms' orbitals, made orthogonal by Löwdin's method, and our own script averages over energy, so counts and shares are approximate.", "A shell's centre is the mean energy of the middle 80% of its filled states, over all its element's atoms, and its marks are the means around their 10% and 90% points. Its count includes its share of the bonds, so a formally empty shell has one too.", "What a shell has below the lowest energy that is counted, as in the 2s bands of N, O and F, is left out, so its count can be short.", "In our tests against measurement (in arXiv:1505.05245 and arXiv:2007.11150), r²SCAN put the d states of Zn and Cd 1.6 to 3.2 eV too high.", "Energies are from the valence-band top, and states are counted down to −12 eV, or −17 for Zn 3d. A shell may have gaps between its marks, so its centre is a mean and needn't be a level. Weight in a distant band can pull a mark far out, and the centre too.", "The shares of the highest filled and the lowest empty state are means over any states that are degenerate with them. Those within 0.3 eV can differ, since a flatter band nearby can outweigh that state.", "The rest of the states lies in shells that aren't named, such as most elements' outer s, or in no orbital, as between the atoms. Most metals' empty p shells aren't projected on, so their neighbours' counts and shares take in part of that weight.", "The remaining notes are on the crystal's structure and ground state.", "In a crystal of molecules, the gap in r²SCAN+rVV10 was typically 35 to 45% narrower than by G₀W₀ in our tests."], "values": {"filled_shells": {"N 2p": {"electrons_per_atom": 3.7, "centre_eV": -4.23, "lower_mark_eV": -8.9, "upper_mark_eV": -0.6}, "H 1s": {"electrons_per_atom": 0.7, "centre_eV": -5.44, "lower_mark_eV": -9.7, "upper_mark_eV": -3.1}, "Zn 3d": {"electrons_per_atom": 9.9, "centre_eV": -5.27, "lower_mark_eV": -6.3, "upper_mark_eV": -3.8}, "C 2p": {"electrons_per_atom": 2.9, "centre_eV": -5.18, "lower_mark_eV": -9.0, "upper_mark_eV": -2.0}, "O 2p": {"electrons_per_atom": 4.8, "centre_eV": -4.41, "lower_mark_eV": -8.1, "upper_mark_eV": -1.5}}, "shares_within_0.3_eV_of_the_valence_band_top_percent": {"C 2p": 60, "N 2p": 17, "O 2p": 12, "Zn 3d": 3, "H 1s": 3, "the rest": 4}, "shares_within_0.3_eV_of_the_conduction_band_bottom_percent": {"C 2p": 86, "O 2p": 7, "N 2p": 2, "H 1s": 1, "the rest": 4}, "shares_of_the_highest_filled_state_percent": {"C 2p": 59, "N 2p": 16, "O 2p": 15, "Zn 3d": 3, "H 1s": 3, "the rest": 4}, "shares_of_the_lowest_empty_state_percent": {"C 2p": 86, "O 2p": 8, "H 1s": 1, "the rest": 5}}, "structure": {"cell": {"a": 8.044, "b": 8.662, "c": 9.383, "alpha": 78.23, "beta": 88.41, "gamma": 60.96}, "sites": [["N", "2i", 0.1896, 0.1241, 0.3429], ["H", "2i", 0.0639, 0.6821, 0.2634], ["H", "2i", 0.0946, 0.4598, 0.8027], ["H", "2i", 0.1277, 0.7699, 1.0065], ["H", "2i", 0.1134, 0.3314, 0.0661], ["H", "2i", 0.1389, 0.0294, 0.0957], ["H", "2i", 0.242, 0.5711, 0.9392], ["H", "2i", 0.2827, 0.9094, 0.8217], ["H", "2i", 0.27, 0.3662, 0.1683], ["H", "2i", 0.3156, 0.8398, 0.2206], ["H", "2i", 0.3607, 0.4726, 0.7063], ["H", "2i", 0.3777, 0.6369, 0.0294], ["H", "2i", 0.3544, 0.2478, 0.0264], ["H", "2i", 0.3968, 0.7081, 0.7594], ["H", "2i", 0.38, 0.933, 0.0568], ["H", "2i", 0.4611, 0.0256, 0.2628], ["H", "2i", 0.4704, 0.1825, 0.3766], ["H", "2i", 0.4645, 0.6698, 0.4795], ["Zn", "2i", 0.0488, 0.8887, 0.6614], ["C", "2i", 0.0531, 0.3102, 0.6719], ["C", "2i", 0.0727, 0.2238, 0.5577], ["C", "2i", 0.1507, 0.3933, 0.7125], ["C", "2i", 0.2135, 0.1951, 0.4475], ["C", "2i", 0.2528, 0.6886, 0.9523], ["C", "2i", 0.2659, 0.7958, 0.8051], ["C", "2i", 0.2595, 0.2704, 0.1146], ["C", "2i", 0.2852, 0.9656, 0.1446], ["C", "2i", 0.3068, 0.4014, 0.6561], ["C", "2i", 0.3107, 0.0921, 0.2213], ["C", "2i", 0.3671, 0.2319, 0.4555], ["C", "2i", 0.4064, 0.3215, 0.5429], ["O", "2i", 0.0438, 0.8383, 0.4555]], "relaxed_in": "r²SCAN+rVV10", "starting_structure": "a measured one from the Crystallography Open Database"}, "ground_state": {"method": "r²SCAN+rVV10", "program": "our DFT code", "energy_above_hull_meV_per_atom": 166, "magnetic_order": "none"}, "notes_on_the_results": {"notes": ["The remaining notes are on the crystal's structure and ground state.", "Its volume ends 7% smaller than in the measured structure from which it began. The calculation leaves out thermal and zero-point expansion."]}, "run_times": {"this_property": ["Our DFT code, r²SCAN+rVV10 single point with density of states (64 atoms, 48 k-points, 384-point k-mesh for the density of states): 2.1 min on 16 vCPUs (AMD EPYC)."]}}